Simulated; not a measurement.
{"material": "amorphous SiO₂/largely crystalline HfO₂ with an oxide layer of 75% Li and 25% Dy", "family": "dipole layers between amorphous silica and largely crystalline hafnia", "design": {"dopant": "Li", "codopant": "Dy", "share": 25}, "added_cations_1e14_per_cm2": {"Dy": 1.81, "Li": 5.44}, "method": "Learned potentials made this structure. NEP89 quenched the two films, and PET-MAD relaxed them, and then, with every mass set to 25 u, melted the middle of the stack at 5000 K, held it at 3200 K for 4.5 ps, cooled it to 1400 K in 9 ps and then to 100 K, and relaxed it. r²SCAN in our DFT code at 500 eV (PAW, Γ point, dipole correction) then relaxed it for up to 12 steps, towards 0.12 eV/Å. Atoms tagged 0 stayed where the potentials put them, and those tagged 2 moved as one body. The undoped stacks' and crystalline oxides' values were calculated beforehand in our DFT code, with the same PAW files. A threshold shift is the vacuum step of a blank, which is the same stack with a layer of HfO₂, less this stack's. The learned potential is poor for open 4f shells, so it melted Y in place of Dy, and only the DFT relaxation tells the two apart. There Dy is trivalent, with its 4f electrons held in the core, so their levels are left out of the gap.", "check_against_measurements": "This method missed its check: for six elements, differences between mean shifts were 0.32 V off, where 0.25 was allowed and predicting no change gives 0.44. That supports a large change's direction, and not its size. The other quantities are unchecked. Measured with Dy alone, in other stacks: about −0.25 V from a 1 nm cap, of which an unknown share reached the interface (Van Elshocht et al., Journal of Vacuum Science and Technology B 27, 209, 2009). No measured shift was compared for Li.", "limits": "There is no silicon channel, gate metal or fixed charge, and the layer was put at the interface by hand. The potentials have no explicit long-range electrostatics. PET-MAD's energies favour large dipoles more than r²SCAN's do, so it probably exaggerates differences between layers. The slab's free faces can set its gap. The melt's height is fixed by an assumed volume for each oxide, which the added thickness mostly repeats.", "note": "This is one small glass. Its step scatters from glass to glass by 0.6 to 1.2 V, depending on the layer, so only the mean of many is a prediction. A state's shares are as our DFT code divides it among the atoms, and another division would give other shares.", "caution": "Some of these results are doubtful; see the notes after them.", "zero_of_the_shifts": "The blank only adds HfO₂ to HfO₂, which should shift nothing, yet its vacuum step lies 0.26 ± 0.05 V from that of the stack with no layer, for an unknown cause. So the zero of these shifts is unsure by about that much, and those from the blank were mostly more negative than the measured ones.", "threshold_shift_of_all_cells_V": {"mean": -0.707, "standard_error": 0.075, "cells": 128, "mean_from_the_stack_with_no_layer": -0.443}, "r2SCAN": {"vacuum_step_hafnia_less_silica_eV": -0.479, "slab_gap_eV": 4.434, "highest_filled_state_shares": {"Si": 0.0, "O": 0.95, "Hf": 0.05, "Li": 0.0, "Dy": 0.0}, "lowest_empty_state_shares": {"Si": 0.01, "O": 0.44, "Hf": 0.53, "Li": 0.02, "Dy": 0.0}, "threshold_shift_V": -1.047, "largest_force_left_eV_per_angstrom": 0.084, "dopants": {"Dy": {"effective_coordination_number": 4.5, "oxygen_bond_angstrom": 2.178, "share_of_its_oxygens_on_Si": 0.78, "share_of_its_oxygens_on_Hf": 0.22}, "Li": {"effective_coordination_number": 2.89, "oxygen_bond_angstrom": 1.965, "share_of_its_oxygens_on_Si": 0.65, "share_of_its_oxygens_on_Hf": 0.7}}, "Si_O_Si_bridges": 39, "oxygens_on_one_Si": 18, "O_O_bonds": 0}, "structure_from_the_learned_potentials": {"cell_angstrom": [10.5, 10.5, 28.0], "elements": "Si Si O O Si O Si O Si Si O O O O O O Si O O Si O O Si O O O O O Si O O O O Si O O Si Si O O Si O Si Si O O Si Si O O O O O O Si O O O O O O O Si O O Si O Si Si O O Si O O O Hf Hf O Hf Hf O Hf Hf O O O O O O Hf O O O O O O O O O Hf Hf O O O Hf Hf O O O Hf O O O O Hf O Hf O O Hf Hf O Hf Hf Hf Hf O O O O O Hf O Hf O O O O O Hf O O O Hf O O O Li Dy O Li Li Dy O Li Li Li O", "tags": "10101111000111100010000110110000000110011110001110101001110001100001000111221222111212212211122122212112111212222121112212112121112222112121112211111111111111", "positions_angstrom": [[8.832, 5.178, 13.728], [3.743, 7.962, 6.178], [8.692, 0.387, 11.768], [6.683, 7.696, 8.073], [3.365, 5.087, 16.171], [10.128, 9.725, 10.013], [7.217, 10.147, 11.805], [2.692, 5.597, 9.181], [7.82, 4.75, 7.231], [2.595, 2.684, 7.508], [5.491, 1.182, 6.345], [10.141, 0.701, 14.486], [5.146, 3.418, 12.839], [6.642, 6.962, 14.75], [6.446, 9.998, 10.357], [7.615, 5.301, 8.75], [2.109, 6.927, 8.488], [10.08, 1.79, 8.344], [6.577, 6.799, 10.503], [6.416, 6.373, 8.958], [4.412, 10.348, 8.307], [3.906, 3.559, 7.827], [4.159, 0.345, 6.77], [9.228, 7.2, 10.446], [6.365, 0.398, 12.909], [9.396, 4.462, 7.068], [2.793, 4.697, 12.362], [4.314, 0.994, 10.677], [6.806, 7.455, 6.462], [1.114, 6.364, 7.356], [6.284, 1.548, 8.841], [2.072, 2.208, 8.944], [2.573, 7.153, 5.326], [4.028, 4.717, 8.948], [5.128, 5.672, 8.295], [9.896, 4.105, 13.248], [10.163, 8.214, 9.557], [6.64, 1.864, 7.276], [7.368, 5.939, 6.206], [4.996, 6.056, 12.75], [9.065, 0.409, 15.638], [2.051, 5.829, 15.563], [10.225, 0.097, 11.352], [9.496, 8.738, 6.534], [3.752, 9.564, 5.878], [1.523, 3.654, 6.834], [5.122, 6.698, 14.243], [0.542, 2.376, 9.486], [4.586, 4.42, 10.454], [0.493, 5.216, 5.138], [8.2, 5.986, 12.451], [6.892, 3.44, 6.999], [0.709, 9.842, 12.377], [9.544, 8.254, 8.095], [1.056, 6.641, 5.764], [9.558, 6.284, 14.718], [1.201, 7.699, 9.57], [0.242, 3.844, 10.042], [3.296, 7.754, 7.743], [2.926, 1.389, 6.617], [8.011, 1.134, 6.878], [0.419, 1.511, 10.886], [4.384, 4.639, 12.119], [10.473, 7.84, 5.581], [5.292, 7.533, 5.846], [9.605, 1.288, 6.85], [10.063, 10.273, 6.468], [5.313, 0.45, 9.582], [0.107, 3.94, 6.13], [7.954, 8.522, 5.991], [10.096, 2.412, 5.742], [7.868, 7.16, 11.417], [3.214, 2.67, 18.84], [3.253, 3.476, 16.243], [1.809, 3.986, 21.045], [8.529, 0.485, 22.426], [4.749, 3.998, 18.72], [4.527, 7.491, 20.851], [3.282, 0.487, 22.436], [5.943, 2.237, 21.326], [2.424, 0.495, 16.884], [3.884, 9.51, 15.94], [1.507, 0.154, 13.994], [9.78, 3.99, 20.84], [5.123, 8.024, 16.814], [9.779, 0.488, 20.844], [4.578, 2.241, 22.802], [8.446, 2.436, 18.54], [4.528, 0.491, 20.848], [0.696, 5.737, 21.326], [4.105, 7.932, 14.452], [5.819, 8.903, 19.123], [0.503, 2.183, 19.069], [9.777, 7.489, 20.841], [1.808, 7.489, 21.046], [7.739, 0.037, 18.222], [9.826, 2.24, 22.8], [7.386, 9.238, 22.85], [7.386, 5.733, 22.855], [0.127, 5.808, 16.336], [5.943, 9.237, 21.328], [7.595, 7.16, 17.352], [10.147, 0.306, 16.942], [2.136, 2.238, 22.862], [6.869, 8.971, 17.244], [9.51, 0.67, 18.856], [0.301, 5.625, 19.191], [2.137, 9.238, 22.861], [0.317, 9.522, 19.158], [3.281, 7.488, 22.438], [7.058, 0.487, 21.035], [4.528, 3.995, 20.851], [1.808, 0.488, 21.048], [1.763, 9.02, 15.339], [0.695, 2.237, 21.33], [5.743, 2.213, 19.163], [7.078, 5.519, 16.299], [3.63, 5.566, 17.731], [9.827, 9.234, 22.801], [8.532, 7.484, 22.427], [9.864, 3.966, 18.678], [7.385, 2.235, 22.849], [6.789, 1.784, 17.456], [1.144, 9.222, 17.338], [0.694, 9.237, 21.329], [2.009, 2.378, 17.397], [7.058, 3.988, 21.036], [2.942, 8.61, 17.939], [7.678, 4.473, 14.632], [4.744, 5.494, 15.365], [7.055, 7.485, 21.042], [3.281, 3.987, 22.437], [9.827, 5.735, 22.798], [8.531, 3.985, 22.425], [5.635, 5.776, 19.231], [0.112, 7.544, 17.178], [4.578, 5.738, 22.812], [3.597, 0.086, 14.319], [2.135, 5.738, 22.857], [4.484, 7.468, 18.679], [0.645, 3.865, 17.044], [8.212, 9.519, 15.644], [4.58, 9.24, 22.807], [5.941, 5.735, 21.334], [6.156, 3.822, 17.16], [8.003, 1.643, 15.787], [8.874, 4.958, 17.169], [2.306, 7.385, 14.445], [4.408, 1.422, 12.742], [5.493, 0.202, 16.738], [9.507, 5.15, 9.664], [7.353, 2.635, 14.155], [1.099, 3.485, 12.191], [7.648, 8.56, 12.213], [9.768, 7.234, 18.954], [4.196, 0.945, 19.102], [8.039, 8.15, 14.319], [2.101, 1.83, 13.147]]}, "structure_after_r2SCAN": {"cell_angstrom": [10.5, 10.5, 28.0], "elements": "Si Si O O Si O Si O Si Si O O O O O O Si O O Si O O Si O O O O O Si O O O O Si O O Si Si O O Si O Si Si O O Si Si O O O O O O Si O O O O O O O Si O O Si O Si Si O O Si O O O Hf Hf O Hf Hf O Hf Hf O O O O O O Hf O O O O O O O O O Hf Hf O O O Hf Hf O O O Hf O O O O Hf O Hf O O Hf Hf O Hf Hf Hf Hf O O O O O Hf O Hf O O O O O Hf O O O Hf O O O Li Dy O Li Li Dy O Li Li Li O", "tags": "10101111000111100010000110110000000110011110001110101001110001100001000111221222111212212211122122212112111212222121112212112121112222112121112211111111111111", "positions_angstrom": [[8.557, 5.158, 13.709], [3.743, 7.962, 6.178], [8.589, 0.417, 11.686], [6.683, 7.696, 8.073], [2.94, 5.014, 16.004], [10.121, 9.738, 10.006], [7.126, 10.177, 11.805], [2.701, 5.605, 9.18], [7.82, 4.75, 7.231], [2.595, 2.684, 7.508], [5.491, 1.182, 6.345], [9.747, 0.612, 14.41], [4.98, 3.303, 12.843], [6.297, 6.889, 14.715], [6.364, 9.995, 10.36], [7.615, 5.301, 8.75], [2.109, 6.927, 8.488], [10.08, 1.79, 8.344], [6.512, 6.837, 10.486], [6.416, 6.373, 8.958], [4.412, 10.348, 8.307], [3.906, 3.559, 7.827], [4.159, 0.345, 6.77], [9.175, 7.244, 10.464], [6.244, 0.452, 12.876], [9.396, 4.462, 7.068], [2.666, 4.582, 12.252], [4.25, 1.036, 10.634], [6.806, 7.455, 6.462], [1.114, 6.364, 7.356], [6.284, 1.548, 8.841], [2.072, 2.208, 8.944], [2.573, 7.153, 5.326], [4.028, 4.717, 8.948], [5.128, 5.672, 8.295], [9.726, 4.16, 13.317], [10.147, 8.224, 9.565], [6.64, 1.864, 7.276], [7.368, 5.939, 6.206], [4.837, 5.961, 12.653], [8.62, 0.329, 15.513], [1.63, 5.78, 15.418], [10.143, 0.11, 11.353], [9.496, 8.738, 6.534], [3.752, 9.564, 5.878], [1.523, 3.654, 6.834], [4.809, 6.598, 14.144], [0.539, 2.377, 9.491], [4.569, 4.342, 10.43], [0.493, 5.216, 5.138], [8.044, 5.969, 12.385], [6.892, 3.44, 6.999], [0.551, 9.86, 12.433], [9.544, 8.254, 8.095], [1.056, 6.641, 5.764], [9.144, 6.319, 14.726], [1.178, 7.685, 9.57], [0.199, 3.838, 10.047], [3.296, 7.754, 7.743], [2.926, 1.389, 6.617], [8.011, 1.134, 6.878], [0.371, 1.514, 10.889], [4.263, 4.526, 12.07], [10.473, 7.84, 5.581], [5.292, 7.533, 5.846], [9.605, 1.288, 6.85], [10.063, 10.273, 6.468], [5.28, 0.473, 9.577], [0.107, 3.94, 6.13], [7.954, 8.522, 5.991], [10.096, 2.412, 5.742], [7.792, 7.204, 11.407], [2.803, 2.536, 18.626], [2.782, 3.407, 16.029], [1.312, 3.902, 20.928], [8.031, 0.401, 22.31], [4.312, 3.911, 18.596], [4.03, 7.407, 20.735], [2.785, 0.403, 22.32], [5.446, 2.153, 21.209], [1.798, 0.52, 16.419], [3.506, 9.314, 15.798], [1.233, 0.199, 14.119], [9.282, 3.906, 20.724], [4.706, 7.858, 16.716], [9.281, 0.404, 20.728], [4.081, 2.157, 22.686], [7.999, 2.349, 18.412], [4.03, 0.407, 20.732], [0.198, 5.653, 21.21], [3.765, 7.812, 14.297], [5.351, 8.803, 19.013], [0.057, 2.104, 18.945], [9.279, 7.405, 20.725], [1.311, 7.405, 20.93], [7.284, -0.056, 18.138], [9.329, 2.156, 22.684], [6.889, 9.154, 22.734], [6.888, 5.649, 22.739], [-0.254, 5.761, 16.297], [5.445, 9.153, 21.212], [7.192, 7.07, 17.309], [9.664, 0.198, 16.844], [1.638, 2.154, 22.745], [6.443, 8.865, 17.156], [9.061, 0.587, 18.742], [-0.155, 5.554, 19.041], [1.639, 9.154, 22.744], [-0.103, 9.454, 19.038], [2.783, 7.404, 22.321], [6.56, 0.403, 20.918], [4.031, 3.911, 20.734], [1.31, 0.404, 20.931], [1.441, 8.857, 15.241], [0.198, 2.153, 21.213], [5.299, 2.134, 19.054], [6.704, 5.426, 16.222], [3.174, 5.461, 17.578], [9.33, 9.15, 22.684], [8.034, 7.4, 22.311], [9.415, 3.87, 18.568], [6.887, 2.151, 22.733], [6.346, 1.682, 17.346], [0.714, 9.198, 17.198], [0.197, 9.153, 21.213], [1.553, 2.341, 17.21], [6.561, 3.904, 20.919], [2.559, 8.7, 17.806], [7.36, 4.424, 14.52], [4.335, 5.398, 15.22], [6.557, 7.401, 20.926], [2.783, 3.903, 22.32], [9.329, 5.651, 22.681], [8.034, 3.901, 22.309], [5.149, 5.701, 19.115], [-0.262, 7.509, 17.1], [4.08, 5.654, 22.696], [3.323, -0.076, 14.189], [1.637, 5.654, 22.74], [4.011, 7.398, 18.573], [0.216, 3.81, 16.936], [7.772, 9.435, 15.554], [4.082, 9.156, 22.69], [5.443, 5.651, 21.217], [5.723, 3.734, 17.048], [7.554, 1.558, 15.674], [8.465, 4.868, 17.057], [1.924, 7.32, 14.239], [4.178, 1.317, 12.719], [5.045, 0.082, 16.652], [9.435, 5.138, 9.752], [6.888, 2.583, 13.979], [0.903, 3.465, 12.248], [7.556, 8.588, 12.221], [9.365, 7.214, 18.845], [3.794, 0.845, 18.971], [7.821, 7.974, 14.362], [1.872, 1.839, 13.245]]}, "notes_on_the_results": {"known_limit": "Where our DFT code holds a lanthanide's 4f shell in the core, it uses pslibrary's PAW files with an added f projector. That projector was set by agreement with VASP, so a repeat in VASP isn't wholly independent. "}, "run_times": ["melt and quench of 2 cells with the learned potential PET-MAD, 64 runs (158 atoms): 2,567 to 4,824 s each on 4 vCPUs (AMD EPYC, Intel Xeon).", "r²SCAN relaxation in our DFT code, 128 runs (158 atoms): 110 to 700 s each on 16 vCPUs (AMD EPYC, Intel Xeon).", "HSE06 single point in our DFT code, 4 runs (158 atoms): 462 to 659 s each on 16 vCPUs (AMD EPYC)."]}